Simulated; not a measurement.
{"formula": "LaRh2Ga2", "space_group": "P4/nmm", "property": "electron–phonon coupling and superconductivity", "method": {"name": "Harmonic phonons and their coupling to the electrons by linear response in r²SCAN, without spin–orbit coupling, and then the isotropic Eliashberg equations, with an assumed μ* of 0.13, the conventional value (arXiv:cond-mat/9604124), which we take at the phonons' root mean square energy", "program": "dft", "known_error": "In our tests on 39 superconductors it gave 0.3 to 5.5 times the measured transition temperature, and typically 1.3 times, on 20 its λ was typically 1.5 times the value inferred from experiment, and a few metals that hardly superconduct, or don't, got transitions of up to 12 K."}, "notes": ["The mesh of phonons stands for a supercell 12 Å wide. The electrons' smearing of 0.4 eV, with which the phonons were calculated, can hide a weak charge-density wave. For the sums over the Fermi surface, the phonons and their coupling were interpolated onto a much denser mesh.", "Our own script gets the gap at 0 K, which is Δ and not 2Δ, from the isotropic transition by Mitrović's fit, the coherence length from that gap, and the penetration depth from λ and the plasma energy, as means over directions for a crystal without defects."], "caution": "Some of these results are doubtful; see the notes after them.", "values": {"electron_phonon_coupling_lambda": 0.9, "lambda_by_the_element_that_moves": {"La": 0.2, "Rh": 0.41, "Ga": 0.29}, "three_lowest_branches_share_of_lambda_percent": 57, "most_strongly_coupled_share_of_the_zone_that_gives_half_of_lambda_percent": 42, "superconducting_temperature_K": 3.5, "superconducting_temperature_at_other_mu_star_K": {"0.10": 4.3, "0.16": 2.8}, "superconducting_temperature_anisotropic_K": 3.8, "superconducting_temperature_by_mcmillans_formula_K": 3.8, "superconducting_temperature_by_allen_and_dynes_formula_K": 4.0, "superconducting_gap_meV": 0.56, "gap_spread_percent": 38, "london_penetration_depth_nm": 71, "coherence_length_nm": 93, "sommerfeld_coefficient_with_phonon_enhancement_mJ_per_K2_per_mol_of_formula_units": 10, "states_of_both_spins_at_fermi_level_per_eV_per_atom": 0.46, "plasma_energy_eV": 3.8, "root_mean_square_fermi_speed_1e6_m_per_s": 0.48, "coupling_weighted_logarithmic_mean_phonon_energy_meV": 6.6, "coupling_weighted_root_mean_square_phonon_energy_meV": 10, "lambda_times_mean_square_phonon_energy_meV2": 89, "phonon_energy_below_which_half_of_lambda_lies_meV": 5.4, "highest_phonon_energy_meV": 30}, "measured": ["Measured: electron–phonon coupling constant 0.641 (polycrystal, by McMillan's formula, McMillan formula)."], "structure": {"origin_choice": 2, "cell": {"a": 4.334, "c": 10.019}, "sites": [["La", "2c", 0.25, 0.25, 0.2392], ["Rh", "2a", 0.75, 0.25, 0], ["Rh", "2c", 0.25, 0.25, 0.6266], ["Ga", "2b", 0.75, 0.25, 0.5], ["Ga", "2c", 0.25, 0.25, 0.8776]], "relaxed_in": "r²SCAN", "starting_structure": "a calculated one from the Open Quantum Materials Database"}, "ground_state": {"method": "r²SCAN", "program": "dft", "energy_above_hull_meV_per_atom": 12, "magnetic_order": "none"}, "notes_on_the_results": {"notes": ["The anisotropic transition temperature is from equations that let the gap vary over the Fermi surface, and follow the density of states away from the Fermi level. At a quarter of that temperature, the middle 90% of the states at the Fermi level have gaps of 0.48 to 0.72 meV, a spread of 38% of their mean.", "With an eighth of the points on the mesh for the Fermi surface, λ comes out within 1%, and the transition within 0.1 K. The full mesh's density of states is within 3% of the converged one. The phonons' own mesh wasn't refined. At q = (0, 0, 0.5), q = (0.5, 0, 0.5) and q = (0.5, 0.5, 0.5) in the reciprocal axes of the cell that is given, where a distortion would double the primitive cell, the phonons are merely interpolated, so an instability there could be missed.", "A run warned that the anisotropic equations gave gaps of both signs. An assumed μ* can then stand for too little repulsion, so their transition temperature may be too high.", "The remaining notes are on the crystal's structure and ground state.", "The crystal lies 12 meV per atom above another structure of this formula, one from OQMD in space group I4/mmm."]}, "run_times": {"this_property": ["r²SCAN single point, 2 runs (10 atoms): 9 s (64 k-points) and 20 s (486 k-points) on 4 vCPUs (AMD EPYC).", "r²SCAN relaxation (10 atoms, 196 k-points, 3 steps): 19 s on 4 vCPUs (AMD EPYC).", "r²SCAN DFPT electron–phonon coupling with its ground state, Boltzmann resistivity and Eliashberg equations (10 atoms, 216 k-points, 8-point q-mesh, 4,096-point fine k- and q-mesh): 29 min on 60 vCPUs (Intel Xeon).", "Together these used 29 vCPU-hours."]}}